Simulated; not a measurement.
{"formula": "TiNb4Mo", "space_group": "P-3m1", "property": "Bader charges", "method": {"name": "r²SCAN, with Bader's analysis of the density", "program": "our DFT code", "known_error": "In our tests on over 100 crystals, our DFT code's and VASP's mean charges of an element differed by 0.01 e in the median, and by about 0.3 e at most, in perchlorates, where our DFT code's match a calculation with all the electrons."}, "notes": ["Sites are numbered by element in the order of the structure's list, and are given only where an element's atoms differ by 0.05 e or more.", "A Bader charge is not an oxidation state: in a salt it's usually smaller, and in an alloy it also counts how the atoms share the space.", "Our own script averages the atoms' charges, and gives any maximum of the density on a bond between two like atoms of a non-metal or metalloid to those atoms.", "Electrons between the atoms, as in an electride, count as an atom's unless the density has a maximum there."], "structure": {"cell": {"a": 4.678, "c": 5.481}, "sites": [["Ti", "1a", 0, 0, 0], ["Nb", "2d", "1/3", "2/3", 0.1655], ["Nb", "2d", "1/3", "2/3", 0.6684], ["Mo", "1b", 0, 0, 0.5]], "relaxed_in": "r²SCAN", "starting_structure": "a calculated one from the Alexandria database"}, "values": {"mean_charges_e": {"Ti": 1.01, "Nb": -0.03, "Mo": -0.91}, "charges_of_unlike_sites_e": {"Nb1": -0.12, "Nb2": 0.07}, "mean_basin_volumes_Å3": {"Ti": 11.3, "Nb": 18.0, "Mo": 20.8}}, "ground_state": {"method": "r²SCAN", "program": "our DFT code", "energy_above_hull_meV_per_atom": 48, "magnetic_order": "none"}, "run_times": {"this_property": ["Our DFT code, r²SCAN single point with Bader charges (6 atoms, 972 k-points): 22 s on 4 vCPUs (AMD EPYC)."]}}